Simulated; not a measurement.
{"formula": "Sc2AuC", "space_group": "P6_3/mmc", "property": "optical response and colour of a metal", "method": {"name": "r²SCAN", "program": "dft", "known_error": "In our tests on 21 metals, its reflectance near 633 nm missed the measured one by 4 percentage points in the median, but by 19 to 28 in copper, TiN and AuAl₂, and in an earlier test by 38 in VN."}, "notes": ["The spectrum is that of independent particles, without local fields or spin–orbit coupling. The free electrons' damping isn't calculated, but taken as 0.1 eV. The transitions between bands are smeared by 0.1 eV, and their lifetimes, which would smooth peaks and dips, are left out.", "A reflectance is a flat surface's at normal incidence, and the colour is that of its mirror reflection in daylight. They and ε are means over polarisations. The film is free-standing and has that mean ε, and the sunlight is AM1.5G. The sphere is far smaller than the wavelength, and a value for a range is a mean over photon energy.", "r²SCAN puts the filled d bands of Au too high, so any transitions from them begin too low, in a true metal by some tenths of an eV. These are the figures of the magnetic order that is given, and can change much with that order. The plasma energy and colour can be far off if the moments are false.", "The lowest plasmon is taken as the first energy at which ε₁ rises through zero with an ε₂ under 2, or under 5 if that zero is sharp. The strongest peak of energy loss can lie far higher."], "caution": "The crystal's structure or ground state is in some doubt; see the notes after the results.", "values": {"unscreened_plasma_energy_of_free_electrons_eV": 2.95, "least_unscreened_plasma_energy_over_polarisations_eV": 1.64, "polarisation_of_plasmon_and_onset": "across c", "lowest_plasmon_eV": 1.24, "interband_onset_eV": null, "width_of_clear_window_above_plasmon_eV": 0.0, "reflectance_percent": {"450 nm": 55, "550 nm": 53, "633 nm": 48, "650 nm": 47}, "permittivity_at_633_nm": {"ε1": 17, "ε2": 18}, "interband_ε2": {"0.5 eV": 53, "0.75 eV": 34, "1 eV": 9.9, "1.25 eV": 3.9, "1.5 eV": 3.9, "2 eV": 18, "3 eV": 12, "5 eV": 4.8}, "colour_CIELAB": {"L*": 77, "a*": -3, "b*": -4, "C*": 5}, "sunlight_absorbed_by_an_opaque_piece_percent": 51, "daylight_through_a_10_nm_film_percent": 18, "width_of_hyperbolic_range_eV": 0.0, "absorption_of_a_small_sphere_in_water_um2_per_um3": {"400 to 700 nm": 12, "700 to 1350 nm": 7.4}, "mean_interband_ε2_from_800_to_2500_nm": 18}, "structure": {"cell": {"a": 3.408, "c": 13.323}, "sites": [["Sc", "4f", "1/3", "2/3", 0.5901], ["Au", "2c", "1/3", "2/3", 0.25], ["C", "2a", 0, 0, 0]], "relaxed_in": "r²SCAN", "starting_structure": "a calculated one from the Open Quantum Materials Database"}, "ground_state": {"method": "r²SCAN", "program": "dft", "energy_above_hull_meV_per_atom": 31, "magnetic_order": "antiferromagnetic", "kind_of_order_is_decided_in_this_method": false}, "notes_on_the_results": {"notes": ["The free electrons' plasma energy is 2.95 eV (3.4 across c and 1.6 along c). The plasmon is given for light polarised across c, where the crystal conducts best. With the transitions between bands, the lowest plasmon lies at 1.24 eV, where that polarisation's ε₁ rises through zero and ε₂, with the free electrons' part, is 4.2. With such a loss a zero counts only if its width is under a fifth of its energy, and this one's width is 0.18 eV, which depends on the assumed damping. By axis, the lowest plasmons are: 1.24 eV across c and 3.86 eV (a zero at 0.10 eV is too damped) along c.", "Up to 8 eV, the mean ε₂ of the transitions between bands has local peaks of 27 at 2.4 eV and 8.8 at 5.6 eV. For light polarised across c, the ε₂ of the transitions between bands is already over 1 at 0.3 eV, the lowest energy that is looked at, so no onset is given. It is over 1 at the plasmon, so no clear window, in which it would stay under 1, opens there.", "At 633 nm, depending on the polarisation, it reflects 49% across c and 45% along c, a contrast of 4 points.", "Between 0.5 and 5 eV, a small sphere of it in water absorbs with its most prominent peak at 4.77 eV, where its cross-section for each volume is 74 μm² per μm³ and ε is −1.1 + 5.3i for the polarisation that absorbs most. The sphere's plasmon needs ε₁ near −3.5 and a small ε₂.", "From 3.87 eV to 4.26 eV, ε₁ is negative for one polarisation and positive for another, and that is the widest of several such stretches. But to count as hyperbolic it has to be larger in size than ε₂ in both, and no such range is 0.05 eV wide. Within that stretch it comes nearest at 4.00 eV, where ε is −1.9 + 7.5i across c and 1.6 + 4.4i along c.", "The remaining notes are on the crystal's structure and ground state.", "The magnetic order is undecided, since the lowest states are too close to rank with confidence. Only some starts reach its moments, and DFT often gives such a metal moments that the real one lacks, so this one's may not be real."]}, "run_times": {"this_property": ["r²SCAN single point with independent-particle optics (8 atoms, 900 k-points, 108 bands, k·p interpolation between the k-points, spin-polarised): 2.8 min on 4 vCPUs (AMD EPYC)."]}}